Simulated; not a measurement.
{"formula": "HoAcO3", "space_group": "Pnma", "property": "band gap", "method": {"name": "HSE06, without phonons or spin–orbit coupling, but for the values that name the coupling", "program": "our DFT code"}, "notes": ["HSE06's band edges were sought on its k-mesh, at points where the ground state's bands lie at or near their edges, and where its own levels pointed to a narrower gap. So a place that symmetry doesn't fix is usually taken from those bands, and is only rough.", "Real 4f levels can lie within the gap, and absorb light below it.", "Coordinates of k are in the reciprocal axes of the conventional cell.", "The remaining notes are on the crystal's structure and ground state.", "Ho is calculated as trivalent, with its 4f electrons held in the core, so their moment and levels are left out. Its PAW file is pslibrary's, regenerated with an added f projector that was set by agreement with VASP.", "The ground state's values with spin–orbit coupling are our DFT code's without it, plus the changes that VASP finds in r²SCAN, since our DFT code can't add it with our PAW files that hold 4f electrons in the core."], "values": {"band_gap_eV": 5.82, "gap_type": "indirect", "valence_top_at": "near k = (0.15, 0, 0.33)", "conduction_bottom_at": "Γ", "least_direct_gap_eV": 5.91, "least_direct_gap_at": "Γ", "band_gap_with_spin_orbit_eV": 5.77, "least_direct_gap_with_spin_orbit_eV": 5.85}, "structure": {"cell": {"a": 6.149, "b": 8.571, "c": 5.993}, "sites": [["Ho", "4a", 0, 0, 0], ["Ac", "4c", 0.0465, 0.25, 0.487], ["O", "4c", 0.4554, 0.25, 0.6106], ["O", "8d", 0.2005, 0.5594, 0.6996]], "relaxed_in": "r²SCAN", "starting_structure": "a calculated one from the Open Quantum Materials Database"}, "ground_state": {"method": "r²SCAN", "program": "our DFT code", "energy_above_hull_meV_per_atom": 0, "band_gap_eV": 5.01, "band_gap_with_spin_orbit_eV": 4.96, "magnetic_order_without_4f_moments": "none"}, "notes_on_the_results": {"notes": ["The gap with spin–orbit coupling is HSE06's, less the 0.05 eV that the coupling takes from the gap in VASP's r²SCAN on this structure. That is only an estimate. The least direct gap with it is estimated in the same way. The coupling can't be added in our DFT code, since our PAW files with 4f electrons in the core are only scalar-relativistic."], "on_the_method": {"known_error": "In our tests on crystals other than halides to which it gave 4 to 6 eV, HSE06 missed 14 measured band gaps by 0.4 eV on average, nearly always too narrow, and 28 edges of absorption by as much, either way."}}, "run_times": {"this_property": ["Our DFT code, HSE06 single point with band energies (20 atoms, 24 k-points, bands at 6 k-points): 9.0 min on 32 vCPUs (Intel Xeon)."]}}